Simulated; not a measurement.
{"formula": "La2MgAg4Ga3", "space_group": "P-4m2", "property": "relaxed structure and formation energy", "method": {"name": "r²SCAN", "program": "dft", "known_error": "On alloys and other crystals with few anions or none in our tests, it missed measured formation enthalpies by 0.05 eV per atom and volumes by 1.5% on average. Its competing phases and elements may have used any of our builds. Put on one zero, their energies agreed within 0.13 meV per atom in nine of ten, but about one magnetic run in fifty ended in another state."}, "notes": ["A learned potential took the relaxation's first steps, and DFT finished it. No distortion of lower symmetry was looked for, except any that an order of spins or orbitals brings, so the crystal may be unstable against one.", "The hull is built from a list of measured and predicted phases of these elements, in the same method. Most of those were relaxed by a learned potential and then loosely by DFT, which in a few left the potential's cell as it was.", "In our tests the cohesive energies of 22 transition metals missed by 0.4 eV per atom on average, and a compound carries its elements' errors in proportion.", "The states at the Fermi level are averaged over about 0.1 eV.", "A label such as Ag1 counts that element's sites, in the structure's order.", "The formation energy is relative to double hcp La, hcp Mg, fcc Ag and α-Ga.", "Our list of phases has no other structure of this formula, so none was compared."], "values": {"formation_energy_eV_per_atom": -0.384, "energy_above_hull_meV_per_atom": 93, "cohesive_energy_eV_per_atom": 3.34, "band_gap_eV": 0.0, "states_at_fermi_level_per_eV_per_atom": 0.69, "unenhanced_sommerfeld_coefficient_mJ_per_K2_per_mol_of_atoms": 1.62, "density_g_per_cm3": 7.2, "volume_Å3_per_atom": 21.73, "magnetic_order": "none", "dimensions_of_bonding": 3, "is_polar": false, "nearest_neighbours_Å": {"Ag–Ga": 2.55, "Mg–Ag": 2.69, "La–Ga": 3.36}, "neighbours": {"La": "6 Ga (4 at 3.36 and 2 at 3.64 Å), 8 Ag (4 at 3.43 and 4 at 3.44 Å) and 2 Mg at 3.64 Å", "Mg": "4 Ag at 2.69 Å, 4 Ga at 3.14 Å and 4 La at 3.64 Å [distorted cuboctahedron]", "Ag1 and Ag2": "4 Ga at 2.65 Å, 4 Ag at 3.14 Å and 4 La at 3.44 Å [distorted cuboctahedron]", "Ag3": "3 Ga (1 at 2.55 and 2 at 2.69 Å), 2 Mg at 2.69 Å and 4 La at 3.43 Å", "Ga1": "4 Ag at 2.69 Å, 4 Mg at 3.14 Å and 4 La at 3.64 Å [distorted cuboctahedron]", "Ga2": "5 Ag (1 at 2.55 and 4 at 2.65 Å) and 4 La at 3.36 Å"}, "lowest_mixture_of_other_formulas": [{"formula": "LaGa2", "space_group": "P6/mmm", "share_of_atoms": 0.45, "formation_energy_eV_per_atom": -0.819, "structure_is_from": "the Materials Project"}, {"formula": "MgAg3", "space_group": "Cmcm", "share_of_atoms": 0.265, "formation_energy_eV_per_atom": -0.13, "structure_is_by_analogy": true}, {"formula": "La2Mg3Ag9", "space_group": "C222", "share_of_atoms": 0.158, "formation_energy_eV_per_atom": -0.259, "structure_is_from": "the Materials Project"}, {"formula": "La14Ag51", "space_group": "P-6", "share_of_atoms": 0.128, "formation_energy_eV_per_atom": -0.253, "structure_is_from": "the Materials Project"}], "energy_above_that_mixture_meV_per_atom": 93}, "structure": {"cell": {"a": 4.445, "c": 10.999}, "sites": [["La", "2g", 0, 0.5, 0.2616], ["Mg", "1a", 0, 0, 0], ["Ag", "1c", 0.5, 0.5, 0.5], ["Ag", "1d", 0, 0, 0.5], ["Ag", "2g", 0, 0.5, 0.863], ["Ga", "1b", 0.5, 0.5, 0], ["Ga", "2g", 0, 0.5, 0.6315]], "relaxed_in": "r²SCAN", "before_relaxation": {"source": "a calculated one from the Alexandria database", "space_group": "P-4m2", "cell": {"a": 4.495, "c": 10.947}, "sites": [["La", "2g", 0, 0.5, 0.2617], ["Mg", "1a", 0, 0, 0], ["Ag", "1c", 0.5, 0.5, 0.5], ["Ag", "1d", 0, 0, 0.5], ["Ag", "2g", 0, 0.5, 0.864], ["Ga", "1b", 0.5, 0.5, 0], ["Ga", "2g", 0, 0.5, 0.6314]]}}, "notes_on_the_results": {"notes": ["No lower state came from starting with parallel or opposed spins. The first, coarse run had moments, which died in the relaxation."]}, "run_times": {"relaxation_and_ground_state": ["The learned potential PET-MAD, first guess at the structure, which DFT may not use (10 atoms): 14 s on 4 vCPUs (AMD EPYC).", "r²SCAN single point, 9 runs: from 16 s (10 atoms, 144 k-points, light settings) to 65 s (20 atoms, 72 k-points, spin-polarised, light settings) on 4 vCPUs, summing to 5.3 min.", "r²SCAN single point, 2 runs (20 atoms, 72 k-points, spin-polarised, light settings): 23 to 31 s each on 16 vCPUs (AMD EPYC).", "r²SCAN relaxation, 2 runs (10 atoms, 196 k-points, spin-polarised, 5 steps): 30 to 31 s each on 16 vCPUs (AMD EPYC).", "r²SCAN single point with band energies (10 atoms, 196 k-points, bands at 121 k-points): 13 s on 16 vCPUs (AMD EPYC).", "Together these used 56 vCPU-minutes."]}}